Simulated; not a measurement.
{"formula": "KTlCl4", "space_group": "I4_1/a", "property": "Seebeck coefficient against doping and temperature", "of": {"carriers": "electrons"}, "method": {"name": "Boltzmann equation at a constant relaxation time, on HSE06's bands with spin–orbit coupling, as our own script fitted them to its levels and r²SCAN's", "program": "The DFT code and BoltzTraP2 26.3.1", "known_error": "In our only tests with gaps over 1 eV in r²SCAN, on three oxides and TiCoSb, whose gaps reach 2.2 eV, it fell short of all 14 measured coefficients, typically by a third."}, "notes": ["BoltzTraP2 interpolated the bands from 45 k-points that symmetry leaves distinct, and misses further points near the edges by about 1 meV.", "Each mass is that of one parabolic band with as many electrons and the same conductivity or Seebeck coefficient.", "The values without an axis are for grains of all orientations side by side.", "While one sign of carrier conducts, the coefficient depends on how the relaxation time changes with energy, and not on its length. The second set of values has scattering in proportion to the density of states, which in doped crystals missed measurements by more, nearly always falling short, and sometimes had the wrong sign.", "Doping only moves the Fermi level in the static crystal's bands, which is crude at 10²¹ per cm³. Phonon drag and polarons are left out, and whether the crystal can be so doped or so heated isn't calculated.", "The remaining notes are on the crystal's structure and ground state.", "The gap of a halide in r²SCAN+rVV10 is typically 25 to 35% too narrow, by our tests."], "caution": "Some of these results are doubtful; see the notes after them.", "structure": {"origin_choice": 2, "cell": {"a": 6.888, "c": 14.901}, "sites": [["K", "4a", 0, 0.25, 0.125], ["Tl", "4b", 0, 0.25, 0.625], ["Cl", "16f", 0.1733, 0.0037, 0.7138]], "relaxed_in": "r²SCAN+rVV10", "starting_structure": "a measured one from the Crystallography Open Database"}, "values": {"net_doping_per_cm3": [1e+18, 1e+19, 1e+20, 1e+21], "seebeck_coefficient_microvolt_per_K": {"300 K": [-439, -246, -89, -40], "600 K": [-534, -338, -159, -58], "900 K": [-600, -403, -216, -78]}, "seebeck_coefficient_with_scattering_by_density_of_states_microvolt_per_K": {"300 K": [-384, -195, -50, 54], "600 K": [-473, -277, -98, 42], "900 K": [-528, -331, -142, 18]}, "seebeck_coefficient_by_axis_microvolt_per_K": {"a": {"300 K": [-439, -246, -89, -45], "600 K": [-536, -339, -161, -64], "900 K": [-603, -406, -220, -85]}, "c": {"300 K": [-439, -246, -88, -22], "600 K": [-532, -335, -154, -35], "900 K": [-591, -393, -205, -55]}}, "conductivity_over_relaxation_time_1e18_per_ohm_m_s": {"300 K": [0.041, 0.4, 3.6, 20], "600 K": [0.036, 0.35, 3.2, 17], "900 K": [0.028, 0.28, 2.6, 14]}, "conductivity_over_relaxation_time_by_axis_1e18_per_ohm_m_s": {"a": {"300 K": [0.044, 0.44, 4.0, 23], "600 K": [0.039, 0.39, 3.6, 20], "900 K": [0.031, 0.31, 2.9, 17]}, "c": {"300 K": [0.033, 0.33, 3.0, 14], "600 K": [0.029, 0.29, 2.6, 12], "900 K": [0.022, 0.22, 2.0, 9.8]}}, "fermi_level_above_the_conduction_band_bottom_eV": {"300 K": [-0.07, 0.0, 0.11, 0.35], "600 K": [-0.19, -0.07, 0.08, 0.32], "900 K": [-0.35, -0.17, 0.02, 0.28]}, "conductivity_mass_in_electron_masses": {"300 K": [0.69, 0.7, 0.77, 1.4], "600 K": [0.79, 0.8, 0.87, 1.6], "900 K": [0.99, 1.0, 1.1, 2.0]}, "seebeck_mass_in_electron_masses": {"300 K": [0.65, 0.66, 0.68, 1.3], "600 K": [0.69, 0.69, 0.72, 0.97], "900 K": [0.76, 0.76, 0.79, 0.9]}, "highest_power_factor_over_relaxation_time_1e10_W_per_m_K2_s": {"300 K": 3.2, "600 K": 8.3, "900 K": 13}, "doping_at_that_power_factor_per_cm3": {"300 K": 1e+21, "600 K": 1e+20, "900 K": 2e+20}, "seebeck_coefficient_at_that_power_factor_microvolt_per_K": {"300 K": -40, "600 K": -140, "900 K": -157}, "with_a_coefficient_of_at_least_100_microvolt_per_K": {"highest_power_factor_over_relaxation_time_1e10_W_per_m_K2_s": {"300 K": 3.2}, "doping_at_that_power_factor_per_cm3": {"300 K": 4e+19}, "seebeck_coefficient_at_that_power_factor_microvolt_per_K": {"300 K": -138}}, "gap_of_these_bands_eV": 3.64}, "ground_state": {"method": "r²SCAN+rVV10", "program": "dft", "energy_above_hull_meV_per_atom": 0, "magnetic_order": "none"}, "notes_on_the_results": {"notes": ["The bands are r²SCAN's, corrected by a fit to HSE06's own levels at 35 k-points. Near the edges the fit misses a point that is left out of it by about 3 meV, on average.", "The bands have a gap of 3.64 eV, against a gap of 2.74 eV in r²SCAN with spin–orbit coupling.", "Within 0.3 eV of their bottom, the conduction bands have minima at Γ (one valley).", "The highest power factor is sought among the dopings of 10¹⁷ to 10²¹ per cm³ that give the coefficient the carriers' own sign, and leave the Fermi level within 0.5 eV of the gap. At 300 K it is still rising at one of those limits. At 300 K its coefficient is under 100 μV/K in size, so the carriers' own conduction of heat would leave a poor thermoelectric.", "The remaining notes are on the crystal's structure and ground state.", "Only estimates put some other structures of this formula higher, so one may still be lower. They rest on stored DFT results in the DFT code's r²SCAN, shifted by a fit to the scale of the DFT code's r²SCAN+rVV10. Only the shift depends on structures that a learned potential relaxed."]}, "run_times": {"this_property": ["r²SCAN single point, 2 runs (12 atoms): 8 s (32 k-points) and 13 s (128 k-points) on 4 vCPUs (AMD EPYC).", "r²SCAN single point with band energies, 2 runs (12 atoms, 32 k-points): 8 s (bands at 4 k-points) and 16 s (bands at 34 k-points) on 4 vCPUs (AMD EPYC).", "r²SCAN+SOC single point with band energies, 5 runs (12 atoms, 32 k-points): from 7 s (bands at 3 k-points) to 22 s (bands at 42 k-points) on 16 vCPUs (AMD EPYC), summing to 55 s.", "Gaussian-process model of a hybrid's correction to the bands, 3 runs: 1 s each on 4 vCPUs (AMD EPYC), summing to 3 s.", "HSE06+SOC single point with band energies, 2 runs (12 atoms, 16 k-points, light settings): 69 s (bands at 12 k-points) and 1.8 min (bands at 18 k-points) on 16 vCPUs (AMD EPYC).", "BoltzTraP2, band interpolation and Boltzmann transport (12 atoms, 18 bands, 45 irreducible k-points): 5 s on 4 vCPUs (AMD EPYC).", "BoltzTraP2, band interpolation and search for valleys (12 atoms, 18 bands, 45 irreducible k-points): 3 s on 4 vCPUs (AMD EPYC).", "Together these used 66 vCPU-minutes."]}}